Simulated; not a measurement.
{"formula": "Cs2SnSe3", "space_group": "C2/m", "property": "relaxed structure and formation energy", "method": {"name": "r²SCAN+rVV10", "program": "dft", "known_error": "On compounds with a large volume per atom in our tests, it missed measured formation enthalpies by 0.06 eV per atom and volumes by 1.7% on average. Its competing phases and elements may have used any of our builds. Put on one zero, their energies agreed within 0.13 meV per atom in nine of ten, but about one magnetic run in fifty ended in another state."}, "notes": ["A learned potential took the relaxation's first steps, and DFT finished it. No distortion of lower symmetry was looked for, except any that an order of spins or orbitals brings, so the crystal may be unstable against one.", "The values with spin–orbit coupling rest on a further run, with no atom moved. All the others leave it out.", "The hull is built from a list of measured and predicted phases of these elements, in the same method. Most of those were relaxed by a learned potential and then loosely by DFT, which in a few left the potential's cell as it was.", "A label such as Cs1 counts that element's sites, in the structure's order.", "The formation energy is relative to bcc Cs, grey Sn and trigonal Se.", "The gap in r²SCAN+rVV10 is typically 20 to 30% too narrow, by our tests."], "structure": {"cell": {"a": 14.515, "b": 7.469, "c": 10.479, "beta": 123.91}, "sites": [["Cs", "4i", 0.0863, 0, 0.3662], ["Cs", "4i", 0.3054, 0, 0.1792], ["Sn", "4i", 0.3794, 0, 0.8106], ["Se", "4g", 0, 0.2424, 0], ["Se", "4i", 0.1948, 0, 0.7707], ["Se", "4i", 0.3901, 0, 0.5834]], "relaxed_in": "r²SCAN+rVV10", "before_relaxation": {"source": "a measured one from the Crystallography Open Database", "space_group": "C2/m", "cell": {"a": 14.634, "b": 7.472, "c": 10.607, "beta": 121.52}, "sites": [["Cs", "4i", 0.0845, 0, 0.3659], ["Cs", "4i", 0.3084, 0, 0.182], ["Sn", "4i", 0.3794, 0, 0.8123], ["Se", "4g", 0, 0.2453, 0], ["Se", "4i", 0.1977, 0, 0.7735], ["Se", "4i", 0.3879, 0, 0.586]]}}, "values": {"formation_energy_eV_per_atom": -1.111, "energy_above_hull_meV_per_atom": 0, "cohesive_energy_eV_per_atom": 3.3, "band_gap_eV": 2.23, "gap_is_direct": true, "least_direct_gap_eV": 2.23, "density_g_per_cm3": 4.38, "volume_Å3_per_atom": 39.29, "magnetic_order": "none", "formation_energy_with_spin_orbit_eV_per_atom": -1.11, "band_gap_with_spin_orbit_eV": 2.23, "least_direct_gap_with_spin_orbit_eV": 2.23, "dimensions_of_bonding": 3, "is_polar": false, "nearest_neighbours_Å": {"Sn–Se": 2.47, "Cs–Se": 3.49}, "neighbours": {"Cs1": "7 Se at 3.49 to 3.77 Å [distorted CsSe₇ pentagonal bipyramid]", "Cs2": "7 Se at 3.64 to 4.14 Å [2 more Se at 4.60 Å]", "Sn": "4 Se (2 at 2.47 and 2 at 2.61 Å) [SnSe₄ tetrahedron, angles 95 to 119°]", "Se1": "2 Sn at 2.61 Å (85° apart) and 4 Cs (2 at 3.77 and 2 at 4.14 Å)", "Se2": "1 Sn at 2.47 Å and 5 Cs at 3.49 to 3.77 Å", "Se3": "1 Sn at 2.47 Å and 5 Cs at 3.66 to 3.76 Å"}, "shortest_distances_of_other_pairs_Å": {"Sn–Sn": 3.54}, "lowest_mixture_of_other_formulas": [{"formula": "Cs4Sn2Se7", "space_group": "C2/c", "share_of_atoms": 0.542, "formation_energy_eV_per_atom": -1.03, "structure_is_by_analogy": true}, {"formula": "Cs3SnSe3", "space_group": "C2/c", "share_of_atoms": 0.292, "formation_energy_eV_per_atom": -1.247, "structure_is_by_analogy": true}, {"formula": "CsSnSe2", "space_group": "Pnma", "share_of_atoms": 0.167, "formation_energy_eV_per_atom": -0.961, "structure_is_from": "Alexandria"}], "energy_above_that_mixture_meV_per_atom": -29}, "measured": ["Measured at an unlisted temperature: a = 14.634 Å, b = 7.472 Å, c = 10.607 Å and β = 121.52° (Zeitschrift für Naturforschung B 44, 851, 1989; COD 7223674). The relaxed volume is 4.6% smaller. In the measured cell, the relaxed fractional coordinates put every atom within 0.06 Å of its measured place.", "Measured: volume 41.20 Å³/atom (diffraction)."], "notes_on_the_results": {"notes": ["Through its 4 Se, Sn shares an edge with 1 Sn. That count leaves out Cs.", "Another structure of this formula, one built by analogy with a form of Rb₂SnSe₃, in space group P-1, lies 1 meV per atom above the crystal, which counts as a tie, and has nearly the same volume.", "The relaxed crystal is itself among the listed phases, one from the Materials Project, and the Materials Project or the COD lists a sample in its space group.", "No moments survive from a start with parallel spins.", "The band gap is direct, at Γ."]}, "run_times": {"relaxation_and_ground_state": ["r²SCAN+rVV10 single point, 2 runs (12 atoms): 27 s (16 k-points) and 37 s (24 k-points, spin-polarised) on 4 vCPUs (AMD EPYC).", "r²SCAN+rVV10 relaxation, 2 runs (12 atoms): 41 s (24 k-points, 7 steps) and 47 s (96 k-points, 2 steps) on 4 vCPUs (Intel Xeon).", "r²SCAN+rVV10 single point with band energies, 2 runs (12 atoms, 24 k-points): 14 s (bands at 11 k-points) and 28 s (bands at 60 k-points) on 4 vCPUs (Intel Xeon 6975P-C).", "r²SCAN+rVV10+SOC single point with band energies (12 atoms, 16 k-points, bands at 9 k-points): 23 s on 4 vCPUs (AMD EPYC 9R45).", "Together these used 14 vCPU-minutes."]}}